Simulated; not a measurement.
{"formula": "KMnF3", "space_group": "Pm-3m", "property": "relaxed structure and ground state", "method": {"name": "PBE+D3", "program": "dft", "in_general": "The crystal is relaxed with density functional theory in a plane-wave PAW code, using PBE+D3, with spin. That is PBE, a GGA functional, with the D3(BJ) correction for dispersion forces. DFT starts from a learned potential's guess (PET-MAD or PET-OMat) where that lies near the starting structure, and from the starting structure too where the guess goes far. A few collinear magnetic orders are tried wherever a moment survives, and the relaxation keeps the starting symmetry unless such an order lowers it. All this is at 0 K, for perfectly ordered crystals, without zero-point energy, spin–orbit coupling or a Hubbard U."}, "values": {"volume_Å3_per_atom": 15.09, "density_g_per_cm3": 3.32, "formation_energy_eV_per_atom": -2.596, "band_gap_eV": 2.48, "least_direct_gap_eV": 2.64, "magnetic_order": "antiferromagnetic", "net_spin_moment_μB_per_formula_unit": 0.0, "largest_atomic_spin_moment_μB": 4.12}, "structure": {"cell": {"a": 4.225}, "sites": [["K", "1a", 0, 0, 0], ["Mn", "1b", 0.5, 0.5, 0.5], ["F", "3c", 0, 0.5, 0.5]], "relaxed_in": "PBE+D3", "starting_structure": "a measured one from the Crystallography Open Database", "before_relaxation": {"space_group": "Pm-3m", "cell": {"a": 4.189}, "sites": [["K", "1a", 0, 0, 0], ["Mn", "1b", 0.5, 0.5, 0.5], ["F", "3c", 0, 0.5, 0.5]]}}, "measured": ["Measured at 298 K: a = 4.189 Å (Ivanov et al., Acta Crystallographica B, 2004; COD 2102562). The relaxed volume is 2.6% larger."], "notes_on_the_results": {"notes": ["Relaxed KMnF₃: space group Pm-3m, 5 atoms in the primitive cell, 15.09 Å³ per atom, 3.32 g/cm³", "Neighbours: K has 12 F at 2.99 Å [KF₁₂ cuboctahedron]. Mn has 6 F at 2.11 Å [MnF₆ octahedron]. F has 2 Mn at 2.11 Å (180° apart) and 4 K at 2.99 Å. The shortest K–Mn distance is 3.66 Å.", "Formation energy: −2.596 eV per atom, from bcc K (space group Im-3m), antiferromagnetic γ-Mn (space group I4/mmm, not its usual form) and F₂ molecules.", "Magnetism: antiferromagnetic, with no net moment. Spins are opposed in all of the Mn–Mn pairs at 4.23 Å and in none at 5.98 Å. The spins form alternating (111) layers, 2.4 Å apart. The pairs that F bridges at over 140° are Mn–F–Mn at 4.23 Å (180°), all opposed. The moments within atomic spheres, whose radii are about 0.4 of each atom's shortest bond and so grow with it, are Mn ±4.12 μB.", "This is the lowest state found from four collinear starts. On the structure relaxed from parallel spins, rougher runs with fewer k-points give the states these energies in meV per Mn, by the share of Mn–Mn pairs that are opposed: this order (all at 4.23 Å), −77; 2/3 at 4.23 Å, −54; 1/3 at 4.23 Å, −28; parallel, 0. With the full k-points, and relaxed only where that promised a gain, this state lies 77 meV per Mn below parallel spins. This order promised next to none, so its structure is the one to which the parallel start relaxed.", "Band gap (PBE+D3): 2.48 eV, indirect. The least direct gap is 2.64 eV. That is in the zone of the magnetic cell, which is twice as large as the crystal's primitive cell and folds its bands."]}, "run_times": {"this_calculation": ["PBE+D3 single point, 9 runs (spin-polarised): from 3 s (5 atoms, 128 k-points) to 5 s (10 atoms, 7×7×7 k-mesh) on 4 vCPUs (AMD EPYC), summing to 32 s.", "PBE+D3 relaxation (5 atoms, 128 k-points, spin-polarised, 5 steps): 4 s on 4 vCPUs (AMD EPYC).", "PBE+D3 single point with band energies, 2 runs (10 atoms, 7×7×7 k-mesh, spin-polarised): 6 s (bands at 12 k-points) and 7 s (bands at 33 k-points) on 4 vCPUs (AMD EPYC).", "s-dftd3, D3 dispersion energies at several volumes (5 atoms): 1 s on 4 vCPUs (AMD EPYC).", "Together these used 3.3 vCPU-minutes."]}}